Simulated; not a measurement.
{"formula": "Ag2HgF6", "space_group": "P-1", "property": "magnetic ground state among collinear orders", "method": {"name": "r²SCAN+rVV10", "program": "dft", "known_error": "On insulators without a U in our tests, it told rightly whether a magnet has a net moment or is an antiferromagnet in 124 of 135, missed measured ordered moments by 0.4 μB on average, and gave an order to 9 of 22 that really have none. Its competing phases and elements may have used any of our builds. Put on one zero, their energies agreed within 0.13 meV per atom in nine of ten, but about one magnetic run in fifty ended in another state."}, "notes": ["The moments are spins alone, and a site's is that within a sphere whose radius is about 0.4 of its atom's shortest bond.", "A label such as F2 counts that element's sites, in the structure's order.", "The values with spin–orbit coupling rest on a further run, with no atom moved and the spins started along c. All the others leave it out.", "Without a U, the gap in r²SCAN+rVV10 of a compound with moments on an open d shell can be several times too narrow."], "caution": "Some of these results are doubtful; see the notes after them.", "values": {"magnetic_order": "antiferromagnetic", "kind_of_order_is_decided_in_this_method": true, "net_moment_μB_per_formula_unit": 0.0, "site_moments_μB": {"Ag": [0.47, -0.47], "F2": [0.07, -0.07], "F3": [0.1, -0.1]}, "with_spin_orbit": {"sizes_of_spin_moments_μB": {"Ag": 0.46}}, "without_it_on_the_same_k_points": {"sizes_of_spin_moments_μB": {"Ag": 0.47}}, "list_of_orders": [{"order": "spins opposed in half of the Ag–Ag pairs at 3.67 Å, none at 3.74 Å, all at 4.12 Å and half at 5.57 Å", "energy_meV_per_magnetic_atom": -88}, {"order": "the ground state's order (spins opposed in half of the Ag–Ag pairs at 3.67 Å, none at 3.74 Å, all at 4.12 Å and all at 5.57 Å)", "energy_meV_per_magnetic_atom": -88}, {"order": "parallel spins (0.1 μB on Ag)", "energy_meV_per_magnetic_atom": 0}, {"order": "spins opposed in none of the Ag–Ag pairs at 3.67 Å, all at 3.74 Å, none at 4.12 Å and half at 5.57 Å (0.2 μB on Ag)", "energy_meV_per_magnetic_atom": 8.9}]}, "structure": {"cell": {"a": 4.119, "b": 5.575, "c": 6.473, "alpha": 111.64, "beta": 106.82, "gamma": 95.2}, "sites": [["Ag", "2i", 0.382, 0.2892, 0.6735], ["Hg", "1a", 0, 0, 0], ["F", "2i", 0.129, 0.7834, 0.3335], ["F", "2i", 0.2189, 0.31, 0.3456], ["F", "2i", 0.4724, 0.7551, 0.0104]], "relaxed_in": "r²SCAN+rVV10", "starting_structure": "a calculated one from the Alexandria database"}, "ground_state": {"method": "r²SCAN+rVV10", "program": "dft", "energy_above_hull_meV_per_atom": 51}, "notes_on_the_results": {"notes": ["By their coarse meshes of k-points, the list's energies can be several meV off.", "The crystal's relaxation began in space group C2/m with 9 atoms in the primitive cell, and didn't keep that symmetry.", "Spins are opposed in all of the Ag–Ag pairs at 3.59 Å and in none at 3.75 Å. The spins form (−1 1 2) layers 1.1 Å apart, two up and two down. The pairs that F bridges at over 140° are Ag–F–Ag at 4.12 Å (159°), all opposed.", "This is the lowest state found from 27 collinear starts. The list's distances and energies, per Ag, are from rougher runs with fewer k-points, on one structure from earlier in the search, far from the final one. With the two compared states relaxed and with the full k-points, this state lies 11.0 meV per Ag below parallel spins. The order that is lowest in the list ends 0.2 meV per Ag above this one. In the list, the states at 0 and +8.9 are metals.", "Parallel spins gain 60 meV per Ag over the state without moments, to which they first led, when they are relaxed from the opposed order's symmetrised structure and larger moments. That shifts atoms by up to 0.61 Å, and the gain includes any tilts or other moves that come with it. The comparison of the orders is with that state."]}}